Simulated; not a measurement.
{"formula": "Ni3Ir", "space_group": "Pnma", "property": "magnetic moments under pressure", "method": {"name": "r²SCAN, from cells of slightly less and more volume with the shape and atoms relaxed, at 0 K", "program": "dft", "known_error": "In our tests of r²SCAN on three strongly magnetic metals, the net moment's fall with pressure was within 12% of the measured one in two of them, but three times too small in YFe₂, and in 29 crystals whose d ln m/d ln V was 1 or more, another meta-GGA found no magnetic order in half, and typically differed by a factor of two in the rest."}, "notes": ["The values leave out spin–orbit coupling.", "The remaining notes are on the crystal's structure and ground state.", "r²SCAN can give a metal moments that are too large, or that the real one lacks, and can choose the wrong order."], "caution": "The crystal's structure or ground state is in some doubt; see the notes after the results.", "values": {"log_moment_slope_with_log_volume": 1.13, "hydrostatic_bulk_modulus_GPa": 243}, "structure": {"cell": {"a": 4.449, "b": 8.299, "c": 5.061}, "sites": [["Ni", "4c", 0.082, 0.25, 0.1303], ["Ni", "8d", 0.252, 0.5021, 0.8771], ["Ir", "4c", 0.078, 0.25, 0.6234]], "relaxed_in": "r²SCAN", "starting_structure": "a calculated one from the Alexandria database"}, "ground_state": {"method": "r²SCAN", "program": "dft", "energy_above_hull_meV_per_atom": 15, "magnetic_order": "ferromagnetic"}, "notes_on_the_results": {"notes": ["With 2% less and more volume (steps of 0.02 in ln V), and the shape and atoms relaxed, in the same magnetic order, the pressure changes by +5.11 and −4.62 GPa, which is a bulk modulus of 243 GPa. Each 1% of volume changes a by 0.31%, b by 0.35% and c by 0.34%.", "The integral of the spin density's size, which is 0.79 μB per atom, changes by −2.28% when squeezed and by +2.23% when stretched, so d ln m/d ln V is 1.13. The net moment changes by −0.051 and +0.049 μB per formula unit.", "The remaining notes are on the crystal's structure and ground state.", "Learned potentials relaxed some other structures of this formula and put them higher, and DFT didn't calculate them, so one may still be lower."]}, "run_times": {"this_property": ["r²SCAN relaxation in a fixed cell, 8 runs (16 atoms, 448 k-points, spin-polarised): from 41 s (2 steps) to 2.7 min (3 steps) on 16 vCPUs, summing to 12 min."]}}